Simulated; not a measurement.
{"formula": "Sr4ZnSn", "space_group": "P-1", "property": "magnetic ground state among collinear orders", "method": {"name": "r²SCAN", "program": "dft", "known_error": "On metals with no moment on V to Ni or in an f shell in our tests, it told rightly whether a magnet has a net moment or is an antiferromagnet in 4 of 7, gave moments to 7 of 18 that have no magnetic order, and made weak magnets' moments several times too large. Its competing phases and elements may have used any of our builds. Put on one zero, their energies agreed within 0.13 meV per atom in nine of ten, but about one magnetic run in fifty ended in another state."}, "notes": ["The moments are spins alone, and a site's is that within a sphere whose radius is about 0.4 of its atom's shortest bond.", "A label such as Sr2 counts that element's sites, in the structure's order.", "The values leave out spin–orbit coupling.", "r²SCAN can give a metal moments that are too large, or that the real one lacks, and can choose the wrong order."], "caution": "Some of these results are doubtful; see the notes after them.", "structure": {"cell": {"a": 7.126, "b": 8.844, "c": 8.97, "alpha": 113.37, "beta": 99.78, "gamma": 104.52}, "sites": [["Sr", "2i", 0.0315, 0.3593, 0.2641], ["Sr", "2i", 0.2004, 0.8734, 0.3254], ["Sr", "2i", 0.3674, 0.1479, 0.9488], ["Sr", "2i", 0.4004, 0.4044, 0.6794], ["Zn", "2i", 0.1749, 0.4897, 0.9922], ["Sn", "2i", 0.4086, 0.7751, 0.6428]], "relaxed_in": "r²SCAN", "starting_structure": "a calculated one from the Alexandria database"}, "values": {"magnetic_order": "antiferromagnetic", "kind_of_order_is_decided_in_this_method": true, "net_moment_μB_per_formula_unit": 0.0, "site_moments_μB": {"Sr2": [0.04, -0.04], "Zn": [0.07, -0.07]}, "list_of_orders": [{"order": "parallel spins (0.2 μB on Zn)", "energy_meV_per_magnetic_atom": 0}, {"order": "spins opposed in none of the Zn–Zn pairs at 3.66 Å and 1/4 at 8.62 Å (0.2 μB on Zn)", "energy_meV_per_magnetic_atom": 4.9}, {"order": "the ground state's order (spins opposed in half of the Zn–Zn pairs at 3.66 Å and none at 8.62 Å)", "energy_meV_per_magnetic_atom": 9.7}, {"order": "spins opposed in none of the Zn–Zn pairs at 3.66 Å and half at 8.62 Å (0.2 μB on Zn)", "energy_meV_per_magnetic_atom": 21}, {"order": "spins opposed in all of the Zn–Zn pairs at 3.66 Å and none at 8.62 Å (0.2 μB on Zn)", "energy_meV_per_magnetic_atom": 23}]}, "ground_state": {"method": "r²SCAN", "program": "dft", "energy_above_hull_meV_per_atom": 65}, "notes_on_the_results": {"notes": ["By their coarse meshes of k-points, the list's energies can be several meV off.", "The crystal's relaxation began in space group C2/c with 12 atoms in the primitive cell, and didn't keep that symmetry.", "Spins are opposed in all of the Zn–Zn pairs at 2.57 Å. The spins form (1 −1 0) layers 2.3 to 3.9 Å apart, two up and two down.", "This is the lowest state found from 11 collinear starts. The list's distances and energies, per Zn, are from rougher runs with fewer k-points, on the structure relaxed from parallel spins. With the two compared states relaxed and with the full k-points, this state lies 66 meV per Zn below parallel spins. The list leaves out further states, from +27 up.", "This order ends lower than in the list, after a relaxation that strains the crystal by up to 5.8% and shifts atoms by up to 0.51 Å."]}}